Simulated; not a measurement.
{"formula": "MgMo2O7", "space_group": "P2_1", "property": "Seebeck coefficient against doping and temperature", "of": {"carriers": "electrons"}, "method": {"name": "Boltzmann equation at a constant relaxation time, on r²SCAN's bands with spin–orbit coupling", "program": "The DFT code and BoltzTraP2 26.3.1", "known_error": "In our only tests with gaps over 1 eV in r²SCAN, on three oxides and TiCoSb, whose gaps reach 2.2 eV, it fell short of all 14 measured coefficients, typically by a third."}, "notes": ["BoltzTraP2 interpolated the bands from 40 k-points that symmetry leaves distinct, and misses further points near the edges by about 2 meV.", "Each mass is that of one parabolic band with as many electrons and the same conductivity or Seebeck coefficient.", "The values without an axis are for grains of all orientations side by side. In so low a symmetry the axes are the conductivity's principal ones, which are found anew at each doping and temperature.", "While one sign of carrier conducts, the coefficient depends on how the relaxation time changes with energy, and not on its length. The second set of values has scattering in proportion to the density of states, which in doped crystals missed measurements by more, nearly always falling short, and sometimes had the wrong sign.", "Doping only moves the Fermi level in the static crystal's bands, which is crude at 10²¹ per cm³. Phonon drag and polarons are left out, and whether the crystal can be so doped or so heated isn't calculated.", "The remaining notes are on the crystal's structure and ground state.", "In a wide-gap oxide of Ti, V, Nb, Ta, Mo or W, the gap in r²SCAN is typically 0 to 15% below the measured edge of absorption, by our tests."], "caution": "Some of these results are doubtful; see the notes after them.", "values": {"net_doping_per_cm3": [1e+18, 1e+19, 1e+20, 1e+21], "seebeck_coefficient_microvolt_per_K": {"300 K": [-711, -513, -316, -125], "600 K": [-785, -587, -388, -192], "900 K": [-822, -624, -425, -227]}, "seebeck_coefficient_with_scattering_by_density_of_states_microvolt_per_K": {"300 K": [-652, -453, -257, -70], "600 K": [-742, -543, -345, -149], "900 K": [-790, -591, -393, -196]}, "seebeck_coefficient_by_axis_microvolt_per_K": {"best conducting": {"300 K": [-702, -504, -306, -112], "600 K": [-770, -572, -373, -175], "900 K": [-807, -609, -410, -211]}, "second": {"300 K": [-732, -533, -336, -150], "600 K": [-809, -610, -412, -217], "900 K": [-842, -644, -446, -248]}, "third": {"300 K": [-713, -515, -318, -130], "600 K": [-791, -593, -395, -199], "900 K": [-828, -630, -431, -233]}}, "conductivity_over_relaxation_time_1e18_per_ohm_m_s": {"300 K": [0.0032, 0.032, 0.31, 2.4], "600 K": [0.0014, 0.014, 0.14, 1.2], "900 K": [0.00089, 0.0088, 0.088, 0.8]}, "conductivity_over_relaxation_time_by_axis_1e18_per_ohm_m_s": {"best conducting": {"300 K": [0.0058, 0.058, 0.56, 4.2], "600 K": [0.0024, 0.024, 0.23, 2.0], "900 K": [0.0014, 0.014, 0.13, 1.2]}, "second": {"300 K": [0.0025, 0.025, 0.24, 2.0], "600 K": [0.0013, 0.013, 0.13, 1.2], "900 K": [0.00092, 0.0092, 0.092, 0.86]}, "third": {"300 K": [0.0012, 0.012, 0.12, 0.93], "600 K": [0.00058, 0.0058, 0.057, 0.5], "900 K": [0.00037, 0.0037, 0.037, 0.34]}}, "fermi_level_above_the_conduction_band_bottom_eV": {"300 K": [-0.16, -0.1, -0.04, 0.03], "600 K": [-0.39, -0.27, -0.15, -0.03], "900 K": [-0.64, -0.46, -0.28, -0.1]}, "conductivity_mass_in_electron_masses": {"300 K": [8.9, 8.9, 9.2, 12], "600 K": [20, 20, 20, 23], "900 K": [32, 32, 32, 35]}, "seebeck_mass_in_electron_masses": {"300 K": [5.4, 5.4, 5.3, 4.8], "600 K": [4.8, 4.8, 4.8, 4.5], "900 K": [4.3, 4.2, 4.2, 4.0]}, "highest_power_factor_over_relaxation_time_1e10_W_per_m_K2_s": {"300 K": 4.5, "600 K": 4.5, "900 K": 4.1}, "doping_at_that_power_factor_per_cm3": {"300 K": 4e+20, "600 K": 1e+21, "900 K": 1e+21}, "seebeck_coefficient_at_that_power_factor_microvolt_per_K": {"300 K": -190, "600 K": -195, "900 K": -227}, "gap_of_these_bands_eV": 4.02}, "structure": {"cell": {"a": 6.824, "b": 6.564, "c": 7.281, "beta": 102.82}, "sites": [["Mg", "2a", 0.03, 0, 0.1012], ["Mo", "2a", 0.0915, 0.4927, 0.3444], ["Mo", "2a", 0.4431, 0.4013, 0.7664], ["O", "2a", 0.0199, 0.3087, 0.1625], ["O", "2a", 0.0788, 0.7163, 0.2144], ["O", "2a", 0.0777, 1.0094, 0.5148], ["O", "2a", 0.2562, 0.4794, 0.8806], ["O", "2a", 0.3286, 0.0278, 0.1458], ["O", "2a", 0.342, 0.454, 0.5043], ["O", "2a", 0.4769, 0.1467, 0.7914]], "relaxed_in": "r²SCAN", "starting_structure": "a calculated one from the Alexandria database"}, "ground_state": {"method": "r²SCAN", "program": "dft", "energy_above_hull_meV_per_atom": 100, "magnetic_order": "none"}, "notes_on_the_results": {"notes": ["The electrons are so heavy that they may hop rather than move in bands, which the calculation assumes.", "The bands have a gap of 4.02 eV, against a gap of 4.03 eV without spin–orbit coupling.", "Within 0.3 eV of their bottom, the conduction bands have minima at the zone-boundary point k = (0.5, 0, 0) (one valley), at the zone-boundary point k = (0, 0, 0.5) (one valley, 0.09 eV higher), at the zone-boundary point k = (0.5, 0.5, 0) (one valley, 0.11 eV higher), at a point near k = (0.1, 0, −0.22) (one valley, in one spin–orbit branch, 0.16 eV higher) and further off at other points. Here k is in the reciprocal axes of the conventional cell. Valleys with a barrier of under 15 meV between them count as one. Where the coupling parts the spins, a valley that is named for a point may lie beside it.", "The highest power factor is sought among the dopings of 10¹⁷ to 10²¹ per cm³ that give the coefficient the carriers' own sign, and leave the Fermi level within 0.5 eV of the gap. At 900 K it is still rising at one of those limits.", "The remaining notes are on the crystal's structure and ground state.", "The crystal's relaxation moved far from the starting structure.", "Another structure of this formula, a measured one (COD 2106441) in space group P2_1/c, lies 94 meV per atom below the crystal."]}, "run_times": {"this_property": ["r²SCAN+SOC single point with band energies, 2 runs (20 atoms, 30 k-points, bands at 40 k-points): 31 to 33 s each on 16 vCPUs (AMD EPYC).", "BoltzTraP2, band interpolation and Boltzmann transport (20 atoms, 44 bands, 40 irreducible k-points): 7 s on 4 vCPUs (AMD EPYC).", "BoltzTraP2, band interpolation and search for valleys (20 atoms, 44 bands, 40 irreducible k-points): 3 s on 4 vCPUs (AMD EPYC).", "Together these used 18 vCPU-minutes."]}}